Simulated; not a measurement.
{"formula": "LaPd2In4", "space_group": "Pnma", "property": "electric field gradients and quadrupole couplings", "method": {"name": "r²SCAN", "program": "our DFT code", "known_error": "In our tests on 74 crystals, 83 quadrupole couplings of various elements lay typically 10% from the measured ones, and within 25% four times in five, though small ones can be far off."}, "notes": ["The gradients are for atoms at rest. Vzz is the tensor's principal value of largest size. A coupling is the size of eQVzz/h, for the isotope's tabulated quadrupole moment Q (Stone, IAEA, INDC(NDS)-0833, 2021). A site's number counts its element's sites in the structure's order.", "Spin–orbit coupling is left out, which can move the gradients at and beside In. In our tests it moved some heavy elements' by next to nothing, and Bi's in Bi₂Se₃ by over half."], "caution": "Some of these results are doubtful; see the notes after them.", "structure": {"cell": {"a": 18.627, "b": 4.639, "c": 7.199}, "sites": [["La", "4c", 0.1395, 0.25, 0.0187], ["Pd", "4c", 0.2174, 0.25, 0.5322], ["Pd", "4c", 0.462, 0.25, 0.7469], ["In", "4c", 0.0714, 0.25, 0.4956], ["In", "4c", 0.3064, 0.25, 0.231], ["In", "4c", 0.3154, 0.25, 0.8246], ["In", "4c", 0.4656, 0.25, 0.341]], "relaxed_in": "r²SCAN", "starting_structure": "a calculated one from the Alexandria database"}, "values": {"sites": {"La": {"Vzz_1e21_V_per_m2": 6.8, "asymmetry": 0.95, "isotope": "139La", "quadrupole_coupling_size_MHz": 33.8, "highest_NQR_line_MHz": 6.55}, "Pd1": {"Vzz_1e21_V_per_m2": -1.08, "asymmetry": 0.84, "isotope": "105Pd", "quadrupole_coupling_size_MHz": 17.2, "highest_NQR_line_MHz": 4.66}, "Pd2": {"Vzz_1e21_V_per_m2": -4.65, "asymmetry": 0.62, "isotope": "105Pd", "quadrupole_coupling_size_MHz": 74.2, "highest_NQR_line_MHz": 20.9}, "In1": {"Vzz_1e21_V_per_m2": 10.1, "asymmetry": 0.83, "Vzz_axis": "along b", "isotope": "115In", "quadrupole_coupling_size_MHz": 189, "highest_NQR_line_MHz": 29.7}, "In2": {"Vzz_1e21_V_per_m2": 7.49, "asymmetry": 0.96, "Vzz_axis": "at 37° to its shortest bond (to Pd)", "isotope": "115In", "quadrupole_coupling_size_MHz": 140, "highest_NQR_line_MHz": 21.5}, "In3": {"Vzz_1e21_V_per_m2": -7.28, "asymmetry": 0.13, "Vzz_axis": "at 39° to its shortest bond (to Pd)", "isotope": "115In", "quadrupole_coupling_size_MHz": 136, "highest_NQR_line_MHz": 22.6}, "In4": {"Vzz_1e21_V_per_m2": 11.8, "asymmetry": 0.2, "Vzz_axis": "at 86° to its shortest bond (to Pd)", "isotope": "115In", "quadrupole_coupling_size_MHz": 220, "highest_NQR_line_MHz": 36.5}}}, "ground_state": {"method": "r²SCAN", "program": "our DFT code", "energy_above_hull_meV_per_atom": 0, "magnetic_order": "none"}, "notes_on_the_results": {"notes": ["By Löwdin's projections, In1's p orbital along the axis of Vzz holds 0.55 electrons, and the two across it 0.68 each on average; In2's p orbital along the axis of Vzz holds 0.65 electrons, and the two across it 0.73 each on average; In4's p orbital along the axis of Vzz holds 0.59 electrons, and the two across it 0.72 each on average. These counts move charge from anions to cations, so they compare only between sites with like neighbours, and to about 0.03 electron. In our tests an imbalance of under 0.2 electron followed the gradient poorly.", "The gradient at Pd1 and Pd2 is what is left of large parts that cancel. In our repeats of gradients over 0.3 × 10²¹ V/m² that passed our other checks, our DFT code's and VASP's sizes differed by over a quarter at 3 of 36 sites of Pd and 12 of 55 of Pt.", "At La, Pd1 and Pd2, a coarser mesh of k-points may change the gradient by up to a quarter, or by 0.04 × 10²¹ V/m² where it is small.", "Where the asymmetry is near 1, Vzz's sign and axis say little."]}, "run_times": {"this_property": ["Our DFT code, r²SCAN single point with electric field gradients, 2 runs (28 atoms): 36 s (160 k-points) and 56 s (100 k-points) on 16 vCPUs.", "Our DFT code, r²SCAN single point (28 atoms, 140 k-points): 78 s on 16 vCPUs (Intel Xeon).", "Together these used 45 vCPU-minutes."]}}